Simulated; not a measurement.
{"formula": "NbWO5", "space_group": "C2/c", "property": "relaxed structure and formation energy", "method": {"name": "r²SCAN+U (U = 3 eV on W)", "program": "dft", "known_error": "On oxides and halides with a U in our tests, it missed measured formation enthalpies by 0.03 eV per atom and volumes by 1% on average. Its competing phases and elements may have used one too. Put on one zero, their energies agreed within 0.13 meV per atom in nine of ten, but about one magnetic run in fifty ended in another state."}, "notes": ["A learned potential took the relaxation's first steps, and DFT finished it. No distortion of lower symmetry was looked for, except any that an order of spins or orbitals brings, so the crystal may be unstable against one.", "The values with spin–orbit coupling rest on a further run, with no atom moved and the spins started along c. All the others leave it out.", "The hull is built from a list of measured and predicted phases of these elements, in the same method. Most of those were relaxed by a learned potential and then loosely by DFT, which in a few left the potential's cell as it was.", "The energies of the metals with a U, and of O₂, F₂ and Cl₂, each have a shift that is fitted to measured formation enthalpies.", "A label such as O1 counts that element's sites, in the structure's order.", "The formation energy is relative to bcc Nb, W's fitted energy and O₂'s fitted energy.", "Our list of phases has no other structure of this formula, so none was compared.", "Its gap is called direct or indirect in the zone of the magnetic cell, which is twice as large as the crystal's primitive cell and folds its bands.", "The formation energy isn't corrected for spin–orbit coupling.", "The gap in r²SCAN+U may be too narrow, but a U on Mo or W can also open a gap in a crystal that is really a metal.", "The magnetic orders were compared without spin–orbit coupling, which is strong on W, and can change which is lowest.", "r²SCAN+U can choose the wrong magnetic order, or give one to a crystal that really has none.", "A U can give moments to a compound with one d electron that really has none, as it does the metal SrVO₃, and VO₂, whose ions really pair."], "caution": "Some of these results are doubtful; see the notes after them.", "values": {"formation_energy_eV_per_atom": -2.528, "energy_above_hull_meV_per_atom": 32, "band_gap_eV": 1.32, "gap_is_direct": false, "least_direct_gap_eV": 1.35, "density_g_per_cm3": 6.91, "volume_Å3_per_atom": 12.25, "magnetic_order": "antiferromagnetic", "kind_of_order_is_decided_in_this_method": true, "net_moment_μB_per_formula_unit": 0.0, "band_gap_with_spin_orbit_eV": 1.25, "dimensions_of_bonding": 3, "is_polar": false, "nearest_neighbours_Å": {"W–O": 1.87, "Nb–O": 1.91}, "neighbours": {"Nb": "7 O (5 at 1.91 to 2.09 and 2 at 2.44 Å) [distorted NbO₇ pentagonal bipyramid]", "W": "6 O (2 at 1.87 and 4 at 2.01 Å) [WO₆ octahedron, angles 76 to 104°]", "O1": "2 W at 2.01 Å and 1 Nb at 2.09 Å", "O2": "2 Nb at 1.91 and 2.44 Å and 1 W at 2.01 Å", "O3": "1 W at 1.87 Å and 1 Nb at 1.96 Å (W–O–Nb 171°)"}, "shortest_distances_of_other_pairs_Å": {"Nb–W": 3.48, "W–W": 3.6, "Nb–Nb": 3.61}, "lowest_mixture_of_other_formulas": [{"formula": "Nb12WO33", "space_group": "C2", "share_of_atoms": 0.548, "formation_energy_eV_per_atom": -2.929, "structure_is_from": "the Materials Project"}, {"formula": "W17O47", "space_group": "P2/m", "share_of_atoms": 0.293, "formation_energy_eV_per_atom": -2.182, "structure_is_from": "the Materials Project"}, {"formula": "WO2", "space_group": "P4_2/mnm", "share_of_atoms": 0.159, "formation_energy_eV_per_atom": -1.988, "structure_is_from": "the Materials Project"}], "energy_above_that_mixture_meV_per_atom": 32}, "structure": {"cell": {"a": 8.444, "b": 6.241, "c": 7.198, "beta": 115.28}, "sites": [["Nb", "4e", 0, 0.4767, 0.25], ["W", "4a", 0, 0, 0], ["O", "4e", 0, 0.142, 0.25], ["O", "8f", 0.0183, 0.3141, 0.9511], ["O", "8f", 0.2438, 0.032, 0.633]], "relaxed_in": "r²SCAN+U (U = 3 eV on W)", "before_relaxation": {"source": "a calculated one from the Alexandria database", "space_group": "C2/c", "cell": {"a": 8.61, "b": 6.316, "c": 7.385, "beta": 115.69}, "sites": [["Nb", "4e", 0, 0.4782, 0.25], ["W", "4a", 0, 0, 0], ["O", "4e", 0, 0.1391, 0.25], ["O", "8f", 0.0173, 0.3136, 0.949], ["O", "8f", 0.2457, 0.0318, 0.6332]]}}, "notes_on_the_results": {"notes": ["One compound that might be among its lowest competing phases, W₈O₂₁ (from the Materials Project, space group Pbam, with 116 atoms in its primitive cell), went uncalculated, so the energy above the hull may be too low.", "The lowest orders that were compared lie within 1 meV per magnetic atom of each other, so in this method the crystal would order only below about 10 K, if at all, unless other pairs of spins couple more strongly.", "Occupations of the d shells' natural orbitals, out of 1 for each spin, with U = 3 eV on W: W, majority 0.96, 0.38, 0.34, 0.31, 0.30 and minority 0.36, 0.34, 0.27, 0.26, 0.14.", "The electrons with a U may settle in several states, and this is the lowest that a search found in this cell."]}, "run_times": {"relaxation_and_ground_state": ["The learned potential PET-MAD, first guess at the structure, which DFT may not use (14 atoms): 12 s on 4 vCPUs (AMD EPYC).", "r²SCAN+U single point, 12 runs: from 9 s (14 atoms, 60 k-points, light settings) to 50 s (14 atoms, 245 k-points, spin-polarised) on 4 vCPUs, summing to 3.9 min.", "r²SCAN+U single point, 10 runs (spin-polarised): from 9 s (28 atoms, 30 k-points, light settings) to 43 s (28 atoms, 120 k-points) on 16 vCPUs (AMD EPYC), summing to 2.9 min.", "r²SCAN+U search for the lowest filling of the orbitals, 2 runs (spin-polarised, light settings): 28 s (28 atoms, 9 k-points) and 67 s (14 atoms, 16 k-points) on 4 vCPUs (AMD EPYC).", "r²SCAN+U relaxation (14 atoms, 120 k-points, spin-polarised, 9 steps): 2.7 min on 4 vCPUs (AMD EPYC 7R43).", "r²SCAN+U relaxation, 2 runs (28 atoms, 30 k-points, spin-polarised): 14 s (6 steps) and 29 s (7 steps) on 16 vCPUs (AMD EPYC).", "r²SCAN+U single point with band energies, 3 runs (28 atoms, 120 k-points, spin-polarised): from 24 s (bands at 15 k-points) to 65 s (bands at 73 k-points) on 16 vCPUs (AMD EPYC), summing to 2.4 min.", "r²SCAN+U+SOC single point with band energies (28 atoms, 24 k-points, bands at 11 k-points): 2.0 min on 16 vCPUs (AMD EPYC).", "Together these used 2.7 vCPU-hours."]}}